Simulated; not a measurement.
{"formula": "Na2Cu4S3", "space_group": "C2/m", "property": "effective masses", "method": {"name": "r²SCAN without spin–orbit coupling or phonons, as the bare bands' conductivity masses, averaged over each edge's carriers at 300 K", "program": "The DFT code and BoltzTraP2 26.3.1"}, "notes": ["A carrier's mass is the harmonic mean over directions.", "The distance to the next band is the least at one k-point, among the states within 0.1 eV of the edge.", "A density-of-states mass gives the effective density of states at 300 K, and can lie under the conductivity mass where a band isn't parabolic.", "The remaining notes are on the crystal's structure and ground state.", "r²SCAN puts Cu's and Ag's filled d levels too high, so such a compound's gap is typically 0.6 to 1.1 eV too narrow, and can close."], "caution": "Some of these results are doubtful; see the notes after them.", "values": {"electron_mass_mₑ": 0.46, "electron_masses_by_direction_mₑ": {"at 19° from [10−1]": 0.32, "along b": 0.49, "at 7° from [101]": 0.71}, "electron_density_of_states_mass_mₑ": 0.4, "effective_density_of_conduction_states_at_300_K_per_cm3": 6.3e+18, "conduction_bottom_at": "Γ", "distance_to_the_next_conduction_band_eV": 1.31, "hole_mass_mₑ": 0.5, "hole_masses_by_direction_mₑ": {"along b": 0.19, "at 6° from c": 2.0, "at 6° from the normal to the bc plane": 4.8}, "hole_density_of_states_mass_mₑ": 1.1, "effective_density_of_valence_states_at_300_K_per_cm3": 2.7e+19, "valence_top_at": "Γ", "distance_to_the_next_valence_band_eV": 0.21}, "structure": {"cell": {"a": 15.959, "b": 3.798, "c": 10.198, "beta": 107.92}, "sites": [["Na", "4i", 0.1688, 0, 0.3423], ["Na", "4i", 0.3122, 0, 0.1573], ["Cu", "4i", 0.0896, 0, 0.0079], ["Cu", "4i", 0.0863, 0, 0.5869], ["Cu", "4i", 0.475, 0, 0.8676], ["Cu", "4i", 0.4843, 0, 0.6178], ["S", "4i", 0.0282, 0, 0.7722], ["S", "4i", 0.3355, 0, 0.8859], ["S", "4i", 0.3509, 0, 0.4554]], "relaxed_in": "r²SCAN", "starting_structure": "a measured one from the Crystallography Open Database"}, "ground_state": {"method": "r²SCAN", "program": "dft", "energy_above_hull_meV_per_atom": 19, "magnetic_order": "none"}, "notes_on_the_results": {"notes": ["The gap of these bands, 0.13 eV, is well under HSE06's with spin–orbit coupling, 0.77, so a light band's mass is probably too light."], "on_the_method": {"known_error": "These bands' gap is far from HSE06's, which our tests don't cover, and a light band's mass can then be off by a factor of two or more."}}, "run_times": {"this_property": ["r²SCAN single point with band energies, 6 runs (18 atoms, 96 k-points): from 11 s (bands at 35 k-points) to 32 s (bands at 320 k-points) on 16 vCPUs (AMD EPYC), summing to 2.3 min.", "BoltzTraP2, band interpolation and Boltzmann transport (18 atoms, 4 bands, 515 irreducible k-points): 21 s on 4 vCPUs (AMD EPYC).", "Together these used 38 vCPU-minutes."]}}